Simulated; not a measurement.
{"step": "CH2CCH* → CH2* + CHC*", "face": "MnP-type RhSi(011)", "about": "Part of a network of reactions for the thermal atomic layer deposition of RhSi on itself. The slab was cut from the crystal at rev-vdW-DF2's lattice (a = 5.570, b = 3.107, c = 6.393 Å), and is 7.0 Å thick, with its lowest 50% of atoms held and Si outermost. In rev-vdW-DF2 it had the lowest surface energy of 38 endings of 9 low-index faces that aren't polar, each in its smallest cell, at chemical potentials midway between those of the film's equilibria with its two neighbouring solids. In rev-vdW-DF2's tests of this slab with Cl, CO and an adatom, a finer k-mesh than the energies' moved an energy of adsorption by up to 0.02 eV (1.2%), and more held layers by 0.05 eV (3.8%), where the percentages are of those energies' mean size. The film is taken to be this form of the crystal, though it may grow in another, or be amorphous.", "method": "Plane-wave PAW DFT in our DFT code. rev-vdW-DF2 made the structures and vibrations, from starts that learned potentials proposed, and r²SCAN+rVV10, optB88-vdW and RPBE are single points on those structures. optB88-vdW is close kin to rev-vdW-DF2, so their agreement shows little, and RPBE has no dispersion, so it binds large fragments too weakly. A star marks what is adsorbed. Each fragment is alone in its cell on a clean face, where a film that grows is crowded and rough. Energies are electronic, with no zero-point energy unless they say so. The slab is Rh48Si48, with its lowest 48 atoms held, in a cell of 1.58 nm² by 22.5 Å, with a dipole correction. Its k-mesh is 2×2 shifted for structures and 2×2 shifted for energies, which are extrapolated from a Gaussian smearing of 0.2 eV. Each energy had a search for lower electronic states. rev-vdW-DF2's also tested for a magnet, and the other methods have spin only where it found one. Wavenumbers are with the slab held still, so by the reduced mass the stretch of a bond to one of its atoms is too low, by up to about half where that atom is much the lighter. Reactants and products are each at their lowest found, and apart, from runs that aren't among those timed here. Atoms count as bonded within 1.22 times the sum of their covalent radii plus 0.1 Å, and hollows of different stacking aren't told apart.", "search": "The learned potential PET-MAD began 18 scans and 40 guesses with the bonds half made, and refined the lowest, which it also tried at 24 other places. Another learned potential climbed from 32 copies of the lowest tops. DFT tried 3 of the lowest paths, and a lower one may exist. Moves between sites and conformers are taken to be faster than the step. One calculator jumped between all these structures, which is the likely cause of any warning on its trajectory's energy.", "known_errors": ["Against 15 barriers of small molecules on Ru, Rh, Ir and NiAl, derived from measurements (three are those of functionals that match molecular beams, one of them RPBE), the mean absolute error was 0.41 eV (46% of the mean size) in rev-vdW-DF2, 0.50 (55%) in r²SCAN+rVV10, 0.35 (39%) in optB88-vdW and 0.16 (18%) in RPBE. On average rev-vdW-DF2 put the 7 from the gas 0.56 eV (77%) too low, the 5 splittings on the surface 0.29 eV (31%) too low and the 3 recombinations 0.28 eV (22%) too high. In rev-vdW-DF2, 29 differences between them of over 0.2 eV (0.87 on average) were 58% off, and 86% had the right sign. So rev-vdW-DF2 missed our pass mark (0.2 eV and 25%, with differences under 50% off and 85% right in sign). RPBE met it. Trends between faces are barely tested. No measured case had a halogen, a precursor or a large ligand, or was on Mo or a silicide.", "A random 162 steps were searched again on PET-MAD alone, about three times as hard and from another seed. In rev-vdW-DF2 its top was over 0.1 eV lower (about 14% of a typical barrier) in 24, and that much higher in 11. Only 10 of the lower ones were converged saddles that lead to the products, and those were at most 0.5 eV lower.", "As a test of the program alone, VASP made r²SCAN+rVV10 single points on the same structures for 1099 steps of smaller fragments without spin. Its barriers differed from our DFT code's by a mean 0.004 eV (0.6% of their mean size), and by at most 0.03."], "outcome": "The top is a saddle that was converged on DFT's forces, with a negative curvature along its mode. DFT relaxations from its two sides gave the structures before and after it. Those could stop at 0.05 eV/Å, so either may be a shelf and no true minimum.", "top_above_the_reactants_eV": {"rev-vdW-DF2": 1.57, "r²SCAN+rVV10": 1.78, "optB88-vdW": 1.51, "RPBE": 1.51, "range": "0.27 eV, 17% of their mean size (0.27 eV without RPBE)"}, "reaction_energy_eV": {"rev-vdW-DF2": 0.69, "r²SCAN+rVV10": 0.66, "optB88-vdW": 0.67, "RPBE": 0.65, "range": "0.04 eV, 6% of their mean size (0.03 eV without RPBE)", "signs": "agree"}, "rates": {"about": "By transition-state theory, at kT/h over the highest in free energy of the top and the two sides, with no tunnelling, diffusion or count of equivalent paths. Where two fragments meet, a constant is per site, and is to be multiplied by both coverages. The adsorbate's atoms vibrate harmonically on a rigid slab, with imaginary modes and those under 50 cm⁻¹ raised to that, which understates the entropy of what is loosely bound.", "°C": [200, 300, 400], "forward": {"rev-vdW-DF2_zero_point_change_to_the_top_eV": -0.1, "rev-vdW-DF2_prefactor_over_the_top_at_300_°C_per_s": "1.4e+13", "log10_rate_constant_per_s": {"rev-vdW-DF2": [-2.6, 0.2, 2.2], "r²SCAN+rVV10": [-4.9, -1.7, 0.6], "optB88-vdW": [-2.0, 0.7, 2.6], "RPBE": [-2.0, 0.7, 2.6], "range": [2.9, 2.4, 2.0], "range_without_RPBE": [2.9, 2.4, 2.0]}}, "backward": {"rev-vdW-DF2_zero_point_change_to_the_top_eV": -0.04, "rev-vdW-DF2_prefactor_over_the_top_at_300_°C_per_s": "9.4e+12", "log10_rate_constant_per_s": {"rev-vdW-DF2": [4.0, 5.6, 6.8], "r²SCAN+rVV10": [1.4, 3.5, 4.9], "optB88-vdW": [4.4, 5.9, 7.0], "RPBE": [4.1, 5.7, 6.8], "range": [3.0, 2.4, 2.1], "range_without_RPBE": [3.0, 2.4, 2.1]}}}, "in_rev-vdW-DF2": {"apart": {"CH2CCH*": "C to 1 Rh and 1 Si (×2); C to 1 Rh", "CH2*": "C to 1 Rh and 1 Si", "CHC*": "C to 2 Rh and 1 Si; C to 1 Rh and 1 Si"}, "along_the_path": {"before": {"eV_against_the_top_on_the_structures_mesh": -1.19, "parting_C3–C4_Å": 1.41, "bonded": "C to 1 Rh and 1 Si; C to 2 Rh; C to 1 Rh"}, "top": {"eV_against_the_top_on_the_structures_mesh": 0.0, "parting_C3–C4_Å": 2.01, "bonded": "C to 1 Si; C to 2 Rh; C to 1 Rh and 1 Si"}, "after": {"eV_against_the_top_on_the_structures_mesh": -0.43, "parting_C3–C4_Å": 2.79, "bonded": "C to 1 Si; C to 2 Rh and 1 Si; C to 1 Rh and 1 Si"}}, "at_the_top": {"bonds_to_the_slab_Å": {"C1–Si(s)": [1.91], "C3–Rh(s)": [2.08, 2.13], "C4–Si(s)": [1.94], "C4–Rh(s)": [2.25]}, "own_bonds_Å": {"C1–H2": 1.09, "C1–C3": 1.35, "C4–H5": 1.1, "C4–H6": 1.09}, "bader_charge_e": -1.48, "bader_charges_e": {"C1": -0.65, "H2": 0.06, "C3": -0.29, "C4": -0.72, "H5": 0.07, "H6": 0.05}, "work_function_eV": {"clean": 4.84, "with_it": 4.67}, "d_band_centre_of_the_bonded_atoms_when_clean_eV": -2.06, "largest_move_of_a_slab_atom_Å": 0.34, "wavenumbers_cm-1": "381i 213 222 300 327 389 498 582 650 692 895 920 1015 1307 1384 2960 3054 3075", "structure_Å": "C1 0.00 0.00 1.65; H2 0.00 -0.44 2.65; C3 1.05 0.31 0.87; C4 2.95 0.51 1.49; H5 2.66 1.54 1.73; H6 3.01 -0.15 2.36; Si(s) -1.36 0.21 0.32; Rh(s) 0.54 1.39 -0.89; Rh(s) 2.43 -0.53 -0.44; Si(s) 4.47 0.66 0.28"}}, "run_times": ["a search for a fragment's poses with the learned potential PET-MAD (102 atoms): 358 s on 16 vCPUs (AMD EPYC).", "a search for a step's saddles with the learned potential PET-MAD (102 atoms): 758 s on 16 vCPUs (AMD EPYC).", "rev-vdW-DF2 search for a saddle and its ends in our DFT code, with the learned potential PET-MAD choosing the steps, 2 runs (102 atoms): 558 to 1,076 s each on 16 vCPUs (AMD EPYC).", "rev-vdW-DF2 relaxation of a slab in our DFT code (96 atoms): 34 s on 16 vCPUs (AMD EPYC).", "rev-vdW-DF2 single point on a slab in our DFT code, with a search for lower electronic states, 3 runs (96 to 102 atoms): 20 to 224 s each on 16 vCPUs (AMD EPYC).", "r²SCAN+rVV10 single point on a slab in our DFT code, with a search for lower electronic states, 2 runs (96 to 102 atoms): 98 to 131 s each on 16 vCPUs (AMD EPYC).", "optB88-vdW single point on a slab in our DFT code, with a search for lower electronic states, 2 runs (96 to 102 atoms): 34 s each on 16 vCPUs (AMD EPYC).", "RPBE single point on a slab in our DFT code, with a search for lower electronic states, 2 runs (96 to 102 atoms): 19 to 29 s each on 16 vCPUs (AMD EPYC).", "searches for saddles and their ends with a learned potential, and not DFT (102 atoms): 14 s on one shared H100.", "rev-vdW-DF2 force constants of an adsorbate by finite differences in our DFT code (102 atoms): 576 s on 16 vCPUs (AMD EPYC)."]}